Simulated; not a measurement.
{"formula": "CsPdPaSe3", "space_group": "P2_1/m", "property": "orbital make-up of the electronic states", "method": {"name": "r²SCAN+rVV10, with Löwdin's projections of the states", "program": "our DFT code", "known_error": "In our tests on 61 crystals, our DFT code and VASP agreed within 0.05 eV on a centre and 1 point on a share nine times in ten, but another choice of orbitals often changes a share by 10 to 60% of itself, and typically moves a centre by 0.1 eV, or by 0.3 for an early metal's d and 0.7 for a metal's p."}, "notes": ["Our DFT code projects the states on free atoms' orbitals, made orthogonal by Löwdin's method, and our own script averages over energy, so counts and shares are approximate.", "A shell's centre is the mean energy of the middle 80% of its filled states, over all its element's atoms, and its marks are the means around their 10% and 90% points. Its count includes its share of the bonds, so a formally empty shell has one too.", "Energies are from the Fermi level, and states are counted down to −12 eV, or −17 for Cs 5p, Pa 6d and Se 4p. A shell may have gaps between its marks, so its centre is a mean and needn't be a level. Weight in a distant band can pull a mark far out, and the centre too.", "In reality the 5f states of Pa are much changed by spin–orbit coupling and by correlation, which are left out, so their figures are only a rough guide.", "Densities of states are of both spins, and are converged to about 5%, except beside narrow peaks and in dips. Those at the Fermi level are averaged over about 0.1 eV, so beside a steep edge they take in its tail.", "The empty d shell of Cs isn't projected on, though those of Ca, Sr and Ba are. So the other atoms' figures take in part of that weight, and can read up to about a fifth higher than they would beside one of those three.", "The rest of the states lies in shells that aren't named, such as most elements' outer s, or in no orbital, as between the atoms. Most metals' empty p shells aren't projected on, so their neighbours' counts and shares take in part of that weight.", "The d shell of Pa is wide enough to take in part of the neighbours' states, so its weight in the filled states and at the Fermi level can be too high.", "These states are calculated without spin–orbit coupling, which would split Cs 5p and Se 4p.", "The remaining notes are on the crystal's structure and ground state.", "Few compounds of Pa have been made, so a missing competing phase is likelier than usual.", "r²SCAN puts the filled 5f levels of protactinium too high and the empty ones too low, which can close a gap, and then makes its magnetic order unreliable."], "caution": "The crystal's structure or ground state is in some doubt; see the notes after the results.", "values": {"filled_shells": {"Cs 5p": {"electrons_per_atom": 6.0, "centre_eV": -9.44, "lower_mark_eV": -9.8, "upper_mark_eV": -9.1}, "Pd 4d": {"electrons_per_atom": 9.2, "centre_eV": -2.81, "lower_mark_eV": -4.7, "upper_mark_eV": -1.0}, "Pa 6d": {"electrons_per_atom": 2.8, "centre_eV": null, "lower_mark_eV": null, "upper_mark_eV": -1.6}, "Pa 5f": {"electrons_per_atom": 1.6, "centre_eV": -2.19, "lower_mark_eV": -4.0, "upper_mark_eV": -0.5}, "Se 4p": {"electrons_per_atom": 4.5, "centre_eV": -3.54, "lower_mark_eV": -5.0, "upper_mark_eV": -1.6}}, "states_at_the_fermi_level_per_eV_per_atom": null, "mean_states_per_eV_per_atom_in_ranges_from_the_fermi_level": {"−1.5 to 0 eV": 0.42, "−0.3 to 0 eV": 0.14, "0 to 0.3 eV": null, "0 to 1.5 eV": 1.57}, "shares_at_the_fermi_level_percent": {"Pa 5f": 75, "Se 4p": 9, "Pd 4d": 8, "Pa 6d": 6, "the rest": 3}, "states_at_the_fermi_level_per_eV_per_atom_of_its_element": null}, "structure": {"cell": {"a": 9.259, "b": 4.135, "c": 10.215, "beta": 114.48}, "sites": [["Cs", "2e", 0.2362, 0.25, 0.269], ["Pd", "2e", 0.0923, 0.25, 0.6132], ["Pa", "2e", 0.7006, 0.25, 0.1701], ["Se", "2e", 0.1148, 0.25, 0.8712], ["Se", "2e", 0.53, 0.25, 0.8599], ["Se", "2e", 0.7811, 0.25, 0.4559]], "relaxed_in": "r²SCAN+rVV10", "starting_structure": "a calculated one from the Alexandria database"}, "ground_state": {"method": "r²SCAN+rVV10", "program": "our DFT code", "energy_above_hull_meV_per_atom": 30, "magnetic_order": "ferromagnetic", "kind_of_order_is_decided_in_this_method": false}, "notes_on_the_results": {"notes": ["Part of Pa 6d lies far down, among the s bands, which pull its lower mark down to −13.2 eV, and can pull its centre too, which comes out at −4.75 eV, so neither is given as a value.", "No value is given for the states at the Fermi level, since the states vary too steeply with energy there for an average to describe them.", "No mean is given from 0 to 0.3 eV, since so many states lie near the range's far end that the table's steps of 0.05 eV, with a slight error in the Fermi level, could change it by over a tenth.", "Within 1.5 eV of the Fermi level the density of states, per eV and atom and averaged over about 0.1 eV, is highest (2.87) at +0.50 eV. It stays above half of that from +0.18 to +1.03 eV. Within 1.5 eV of the Fermi level it is lowest (0.089) at −0.35 eV.", "The remaining notes are on the crystal's structure and ground state.", "The magnetic order is undecided, since the lowest states are too close to rank with confidence. DFT often gives a metal weak moments that the real one lacks, so this one's may not be real.", "Spin–orbit coupling takes the ground state's largest spin moment from 0.16 to 0.11 μB."]}, "run_times": {"this_property": ["Our DFT code, r²SCAN+rVV10 single point with density of states (12 atoms, 180 k-points, 896-point k-mesh for the density of states, spin-polarised): 4.5 min on 16 vCPUs (Intel Xeon)."]}}